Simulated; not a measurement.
{"formula": "K2FeF5·H2O", "space_group": "C2/c", "property": "magnetocrystalline anisotropy and orbital moments", "method": {"name": "r²SCAN with spin–orbit coupling, in the projected form, by second variation", "program": "dft", "known_error": "On insulators with first-row d³ or high-spin d⁵ ions in our tests, it missed the measured anisotropy by up to 0.35 meV per magnetic atom. On eight of those in the DFT code, second variation missed by up to 0.13 meV, which was half of that crystal's measured value, and gave the wrong sign for one with a tiny anisotropy. r²SCAN has no unique form for spins that can tilt. On 60 random magnets with small cells, in the DFT code but with older PAW data and coarser k-meshes, the spin–orbit part in its multicollinear form, which we trust less, differed from the projected form's by a median of 21%, and had the other sign for 6. In the projected form, second variation came within 10% of self-consistent runs for 56 of the 58 of those that had both."}, "notes": ["The anisotropy is for 0 K, and includes the dipolar energy. We haven't tested the orbital moments against measurements.", "An element's sites are numbered as they come in the structure.", "The remaining notes are on the crystal's structure and ground state.", "In our tests on five chlorides and bromides, the gap in r²SCAN with a U was up to 1.5 eV too narrow. We have tested no fluoride, whose gap may be several eV too narrow.", "r²SCAN+U can choose the wrong magnetic order, or give one to a crystal that really has none."], "caution": "Some of these results are doubtful; see the notes after them.", "structure": {"cell": {"a": 9.714, "b": 7.879, "c": 7.868, "beta": 97.92}, "sites": [["K", "8f", 0.2027, 0.004, 0.0381], ["Fe", "4e", 0, 0.2958, 0.25], ["O", "4e", 0, 0.5581, 0.25], ["H", "8f", 0.0293, 0.3729, 0.6564], ["F", "4e", 0, 0.0512, 0.25], ["F", "8f", 0.0793, 0.2959, 0.4911], ["F", "8f", 0.1843, 0.3063, 0.1871]], "relaxed_in": "r²SCAN+U (U = 2.5 eV on Fe)", "starting_structure": "a calculated one from the Materials Project"}, "values": {"anisotropy_constant_MJ_per_m3": 0.023, "anisotropy_energy_meV_per_magnetic_atom": 0.022, "easy_axis": "b", "hard_axis": "[1 0 0.73]", "direction_is_clear_of_the_known_error": false, "orbital_moments_μB": {"spins along b": {"Fe": 0.012}, "spins along [−0.40 0 1]": {"Fe": 0.012}}}, "ground_state": {"method": "r²SCAN+U", "program": "dft", "energy_above_hull_meV_per_atom": 2, "magnetic_order": "antiferromagnetic"}, "notes_on_the_results": {"notes": ["In the calculated order, spins are opposed in all of the Fe–Fe pairs at 5.08 Å and in all at 5.86 Å. The real crystal's pattern can be another.", "Spin–orbit coupling is added to the collinear state by second variation. In r²SCAN the spin moments within atomic spheres are Fe ±4.01, F1 ±0.12, F2 ±0.09, F3 ±0.12 μB. This calculation leaves out the U, so its moments and gap differ from the ground state's. Without spin–orbit coupling, and on a rough k-mesh, the gap is about 2.7 eV.", "The easiest direction comes out as b. Spins along [−0.40 0 1] cost 0.0219 meV per magnetic atom more, and along [1 0 0.73], the hardest, 0.0364. The barrier between the first two is K = 0.0235 MJ/m³. K is less than semilocal functionals usually miss by in an insulator, so which direction is easier isn't settled.", "In meV per magnetic atom, the energy along [−0.40 0 1] less that along b is made of +0.0163 from spin–orbit coupling in second variation and +0.0056 from the dipolar fields between the atoms (without a sample's shape). Half the change in each element's spin–orbit energy is K +0.0003, Fe −0.0026, O −0.0115, H +0.0000, F +0.0290. That splits what two elements cause together equally between them, and would add up to the first part if second order were exact.", "Orbital moments are means over a site's atoms, projected on orthogonalised (Löwdin) atomic orbitals, in second variation, and positive where parallel to the atom's spin.", "The dipolar part is summed over the spin density of the run without spin–orbit coupling. It leaves out each atom's field on itself, taking an atom to be all the points that lie nearest to it. With touching spheres as the atoms, it would be +0.0103 meV per magnetic atom, in place of +0.0056.", "In its projected form, r²SCAN sees the spin density only along the direction that is being tested, so a tilt of the spins away from that direction has no exchange field.", "The finest k-mesh has 256 points, with a smearing of 0.05 eV. The directions are compared by their free energies at that smearing. The PAW data and the cutoff, of 627 eV, are the defaults of the DFT code."]}, "run_times": {"this_property": ["r²SCAN single point (22 atoms, 32 k-points, spin-polarised): 62 s on 4 vCPUs (Intel Xeon).", "NumPy and SciPy, dipolar sum over the spin density: 37 s on 4 vCPUs (Intel Xeon).", "r²SCAN single point with force-theorem magnetic anisotropy, continued from the converged state, 2 runs (22 atoms, 32 k-points, spin-polarised): 2.6 min and 7.9 min (256-point k-mesh for the non-self-consistent bands) on 4 vCPUs (Intel Xeon).", "Together these used 49 vCPU-minutes."]}}